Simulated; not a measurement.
{"formula": "Na2BaPuBr8", "space_group": "P2/m", "property": "band gap", "method": {"name": "HSE06, without phonons or spin–orbit coupling", "program": "dft", "known_error": "We have no test on such magnets, and in our tests on four magnetic dioxides of actinides HSE06 missed the measured gap by 0.3 eV on average."}, "notes": ["The least direct gap is taken within one spin.", "Spin–orbit coupling, which is left out, splits a partly filled f shell, and may change this gap markedly.", "Coordinates of k are in the reciprocal axes of the conventional cell.", "The remaining notes are on the crystal's structure and ground state.", "A partly filled 5f shell has several states in r²SCAN, and a calculation can end in one that is up to 0.1 eV per atom above the lowest, with another gap and another ranking of the magnetic orders.", "r²SCAN puts the filled 5f levels of plutonium too high and the empty ones too low, so the real gap may be much wider than r²SCAN's, as it was by 1.5 to 2 eV in our tests of three dioxides.", "r²SCAN+rVV10 can choose the wrong magnetic order, or give one to a crystal that really has none."], "caution": "The crystal's structure or ground state is in some doubt; see the notes after the results.", "values": {"band_gap_eV": 1.05, "gap_type": "indirect", "valence_top_at": "Γ", "conduction_bottom_at": "zone-boundary point k = (0.5, 0, 0)", "least_direct_gap_eV": 1.17, "least_direct_gap_at": "zone-boundary point k = (0, 0.5, 0)", "band_gap_with_spin_orbit_eV": null}, "structure": {"cell": {"a": 6.825, "b": 9.123, "c": 6.674, "beta": 91.29}, "sites": [["Na", "2i", 0, 0.2422, 0], ["Ba", "1g", 0.5, 0, 0.5], ["Pu", "1h", 0.5, 0.5, 0.5], ["Br", "2m", 0.2423, 0, 0.1154], ["Br", "2n", 0.2562, 0.5, 0.1656], ["Br", "4o", 0.2544, 0.2869, 0.6495]], "relaxed_in": "r²SCAN+rVV10", "starting_structure": "a calculated one from the Alexandria database"}, "ground_state": {"method": "r²SCAN+rVV10", "program": "dft", "energy_above_hull_meV_per_atom": 74, "band_gap_eV": 0.16, "band_gap_with_spin_orbit_eV": 0.21, "magnetic_order": "ferromagnetic", "kind_of_order_is_decided_in_this_method": false}, "notes_on_the_results": {"notes": ["Both edges belong to the majority spin.", "HSE06 with spin–orbit coupling isn't set up here for magnets. The change that the coupling makes in r²SCAN+rVV10 would leave a gap of 1.10 eV, but what it does to this partly filled shell there needn't hold in HSE06.", "The remaining notes are on the crystal's structure and ground state.", "The ground state's moments on plutonium are the spins alone, without the orbital moments that spin–orbit coupling brings. The real moments on plutonium, and their order, may be quite different, or they may vanish.", "The magnetic order is undecided, since the lowest states are too close to rank with confidence."]}, "run_times": {"this_property": ["HSE06 single point with band energies, 2 runs (12 atoms, 3×3×3 k-mesh, bands at 7 k-points, spin-polarised): 5.4 to 7.8 min each on 16 vCPUs.", "PBEsol+U single point, 2 runs (12 atoms, 8 k-points, spin-polarised): 25 to 41 s each on 4 vCPUs (Intel Xeon).", "PBEsol+U search for the lowest filling of the orbitals (12 atoms, 8 k-points, spin-polarised, light settings): 91 s on 4 vCPUs (AMD EPYC).", "Together these used 3.7 vCPU-hours."]}}